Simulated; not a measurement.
{"formula": "In2O(PO4)", "space_group": "P-1", "property": "Seebeck coefficient against doping and temperature", "of": {"carriers": "holes"}, "method": {"name": "Boltzmann equation at a constant relaxation time, on HSE06's bands with spin–orbit coupling, as our own script fitted them to its levels and r²SCAN's", "program": "The DFT code and BoltzTraP2 26.3.1"}, "notes": ["BoltzTraP2 interpolated the bands from 517 k-points that symmetry leaves distinct, and misses further points near the edges by about 1 meV.", "Each mass is that of one parabolic band with as many holes and the same conductivity or Seebeck coefficient.", "The values without an axis are for grains of all orientations side by side. In so low a symmetry the axes are the conductivity's principal ones, which are found anew at each doping and temperature.", "While one sign of carrier conducts, the coefficient depends on how the relaxation time changes with energy, and not on its length. The second set of values has scattering in proportion to the density of states, which in doped crystals missed measurements by more, nearly always falling short, and sometimes had the wrong sign.", "Doping only moves the Fermi level in the static crystal's bands, which is crude at 10²¹ per cm³. Phonon drag and polarons are left out, and whether the crystal can be so doped or so heated isn't calculated.", "The remaining notes are on the crystal's structure and ground state.", "The gap in r²SCAN is typically 20 to 30% too narrow, by our tests."], "caution": "Some of these results are doubtful; see the notes after them.", "structure": {"cell": {"a": 5.259, "b": 6.368, "c": 6.832, "alpha": 107.64, "beta": 109.26, "gamma": 95.76}, "sites": [["In", "2i", 0.0693, 0.2878, 0.0127], ["In", "2i", 0.3332, 0.8689, 0.7297], ["P", "2i", 0.334, 0.3195, 0.6042], ["O", "2i", 0.1014, 0.3064, 0.3896], ["O", "2i", 0.2085, 0.1752, 0.7112], ["O", "2i", 0.2559, 0.9865, 0.0359], ["O", "2i", 0.4216, 0.7674, 0.4375], ["O", "2i", 0.4434, 0.5639, 0.7749]], "relaxed_in": "r²SCAN", "starting_structure": "a measured one from the Crystallography Open Database"}, "values": {"net_doping_per_cm3": [1e+18, 1e+19, 1e+20, 1e+21], "seebeck_coefficient_microvolt_per_K": {"300 K": [695, 497, 300, 111], "600 K": [759, 560, 362, 166], "900 K": [790, 591, 393, 194]}, "seebeck_coefficient_with_scattering_by_density_of_states_microvolt_per_K": {"300 K": [656, 458, 264, 85], "600 K": [746, 548, 351, 168], "900 K": [822, 624, 427, 243]}, "seebeck_coefficient_by_axis_microvolt_per_K": {"best conducting": {"300 K": [696, 498, 300, 105], "600 K": [748, 549, 351, 152], "900 K": [774, 576, 377, 177]}, "second": {"300 K": [698, 499, 303, 121], "600 K": [769, 570, 373, 178], "900 K": [799, 601, 403, 204]}, "third": {"300 K": [685, 487, 291, 118], "600 K": [783, 585, 388, 201], "900 K": [824, 626, 428, 232]}}, "conductivity_over_relaxation_time_1e18_per_ohm_m_s": {"300 K": [0.0085, 0.085, 0.84, 7.5], "600 K": [0.0067, 0.067, 0.67, 6.0], "900 K": [0.0056, 0.056, 0.55, 5.1]}, "conductivity_over_relaxation_time_by_axis_1e18_per_ohm_m_s": {"best conducting": {"300 K": [0.015, 0.15, 1.5, 13], "600 K": [0.011, 0.11, 1.1, 10], "900 K": [0.009, 0.089, 0.89, 8.0]}, "second": {"300 K": [0.0074, 0.074, 0.73, 6.6], "600 K": [0.0062, 0.062, 0.61, 5.7], "900 K": [0.0054, 0.054, 0.54, 5.1]}, "third": {"300 K": [0.003, 0.03, 0.29, 2.4], "600 K": [0.0025, 0.025, 0.25, 2.4], "900 K": [0.0024, 0.024, 0.24, 2.4]}}, "fermi_level_below_the_valence_band_top_eV": {"300 K": [-0.15, -0.09, -0.03, 0.06], "600 K": [-0.35, -0.23, -0.11, 0.03], "900 K": [-0.57, -0.39, -0.21, -0.02]}, "conductivity_mass_in_electron_masses": {"300 K": [3.3, 3.3, 3.3, 3.8], "600 K": [4.2, 4.2, 4.2, 4.7], "900 K": [5.0, 5.0, 5.1, 5.5]}, "seebeck_mass_in_electron_masses": {"300 K": [4.8, 4.8, 4.7, 4.1], "600 K": [3.9, 3.9, 3.9, 3.6], "900 K": [3.3, 3.3, 3.3, 3.0]}, "highest_power_factor_over_relaxation_time_1e10_W_per_m_K2_s": {"300 K": 11, "600 K": 17, "900 K": 19}, "doping_at_that_power_factor_per_cm3": {"300 K": 4e+20, "600 K": 8e+20, "900 K": 1e+21}, "seebeck_coefficient_at_that_power_factor_microvolt_per_K": {"300 K": 174, "600 K": 182, "900 K": 194}, "gap_of_these_bands_eV": 3.35}, "ground_state": {"method": "r²SCAN", "program": "dft", "energy_above_hull_meV_per_atom": 0, "magnetic_order": "none"}, "notes_on_the_results": {"notes": ["The bands are r²SCAN's, corrected by a fit to HSE06's own levels at 49 k-points. Near the edges the fit misses a point that is left out of it by about 2 meV, on average.", "The bands have a gap of 3.35 eV, against a gap of 2.75 eV in r²SCAN with spin–orbit coupling.", "Within 0.3 eV of their top, the valence bands have maxima at the zone-boundary point k = (0.5, 0.5, −0.5) (one valley). Here k is in the reciprocal axes of the conventional cell. Valleys with a barrier of under 15 meV between them count as one.", "The highest power factor is sought among the dopings of 10¹⁷ to 10²¹ per cm³ that give the coefficient the carriers' own sign, and leave the Fermi level within 0.5 eV of the gap. At 900 K it is still rising at one of those limits."], "on_the_method": {"known_error": "In our only tests with gaps over 1 eV in r²SCAN, on three oxides and TiCoSb, whose gaps reach 2.2 eV, it fell short of all 14 measured coefficients, typically by a third."}}, "run_times": {"this_property": ["r²SCAN+SOC single point with band energies, 8 runs (16 atoms, 48 k-points): from 13 s (bands at 19 k-points) to 39 s (bands at 125 k-points) on 16 vCPUs (AMD EPYC), summing to 3.4 min.", "Gaussian-process model of a hybrid's correction to the bands, 3 runs: 1 to 2 s each on 4 vCPUs (AMD EPYC), summing to 4 s.", "HSE06+SOC single point with band energies, 3 runs (16 atoms, 36 k-points, light settings): from 2.4 min to 2.7 min (both of those: bands at 9 k-points) on 16 vCPUs (AMD EPYC), summing to 7.5 min.", "BoltzTraP2, band interpolation and Boltzmann transport (16 atoms, 3 bands, 517 irreducible k-points): 8 s on 4 vCPUs (AMD EPYC).", "BoltzTraP2, band interpolation and search for valleys (16 atoms, 3 bands, 517 irreducible k-points): 6 s on 4 vCPUs (AMD EPYC).", "Together these used 2.9 vCPU-hours."]}}